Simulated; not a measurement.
{"formula": "Ba2MnScS5", "space_group": "Cmc2_1", "property": "electric field gradients and quadrupole couplings", "method": {"name": "r²SCAN+rVV10", "program": "dft", "known_error": "In our tests on 74 crystals, none a known magnet or with a U, 83 quadrupole couplings lay typically 10% from the measured ones, but small ones can be far off, and in four salts with nearly degenerate d orbitals Fe's Mössbauer splittings were mostly 1.6 to 3 times too large."}, "notes": ["The gradients are for atoms at rest. Vzz is the tensor's principal value of largest size. A coupling is the size of eQVzz/h, for the isotope's tabulated quadrupole moment Q (Stone, IAEA, INDC(NDS)-0833, 2021). A site's number counts its element's sites in the structure's order.", "The gradients are those of the magnetic state, whose order, uneven filling of the orbitals or slight distortion can give a site a gradient or an asymmetry that the structure's symmetry forbids. Where it makes a site's atoms differ, the largest is given. An NQR line leaves out the hyperfine field of that order, which would split it.", "The remaining notes are on the crystal's structure and ground state.", "Without a U, the gap in r²SCAN+rVV10 of a compound with moments on an open d shell can be several times too narrow.", "r²SCAN+rVV10 can choose the wrong magnetic order, or give one to a crystal that really has none."], "caution": "Some of these results are doubtful; see the notes after them.", "values": {"sites": {"Ba1": {"Vzz_1e21_V_per_m2": -5.61, "asymmetry": 0.7, "isotope": "137Ba", "quadrupole_coupling_size_MHz": 32.0, "highest_NQR_line_MHz": 17.3}, "Ba2": {"Vzz_1e21_V_per_m2": 4.07, "asymmetry": 0.39, "isotope": "137Ba", "quadrupole_coupling_size_MHz": 23.2, "highest_NQR_line_MHz": 11.9}, "Mn": {"Vzz_1e21_V_per_m2": 8.48, "asymmetry": 0.4, "isotope": "55Mn", "quadrupole_coupling_size_MHz": 67.7, "highest_NQR_line_MHz": 19.7}, "Sc": {"Vzz_1e21_V_per_m2": 2.12, "asymmetry": 0.63, "Vzz_axis": "at 85° to its shortest bond (to S)", "isotope": "45Sc", "quadrupole_coupling_size_MHz": 11.3, "highest_NQR_line_MHz": 2.32}, "S1": {"Vzz_1e21_V_per_m2": 1.35, "asymmetry": 0.96, "isotope": "33S", "quadrupole_coupling_size_MHz": 2.26, "highest_NQR_line_MHz": 1.29}, "S2": {"Vzz_1e21_V_per_m2": -2.3, "asymmetry": 0.74, "isotope": "33S", "quadrupole_coupling_size_MHz": 3.86, "highest_NQR_line_MHz": 2.1}, "S3": {"Vzz_1e21_V_per_m2": -2.15, "asymmetry": 0.42, "isotope": "33S", "quadrupole_coupling_size_MHz": 3.6, "highest_NQR_line_MHz": 1.85}, "S4": {"Vzz_1e21_V_per_m2": 1.06, "asymmetry": 0.83, "isotope": "33S", "quadrupole_coupling_size_MHz": 1.78, "highest_NQR_line_MHz": 0.988}, "S5": {"Vzz_1e21_V_per_m2": 12.3, "asymmetry": 0.05, "isotope": "33S", "quadrupole_coupling_size_MHz": 20.6, "highest_NQR_line_MHz": 10.3}}}, "structure": {"cell": {"a": 4.081, "b": 17.463, "c": 12.451}, "sites": [["Ba", "4a", 0, 0.1255, 0], ["Ba", "4a", 0, 0.1276, 0.3622], ["Mn", "4a", 0, 0.4394, 0.2486], ["Sc", "4a", 0, 0.2004, 0.6684], ["S", "4a", 0, 0.0382, 0.6701], ["S", "4a", 0, 0.3085, 0.0388], ["S", "4a", 0, 0.3123, 0.3121], ["S", "4a", 0, 0.3396, 0.6799], ["S", "4a", 0, 0.4964, 0.4075]], "relaxed_in": "r²SCAN+rVV10", "starting_structure": "a calculated one from the Alexandria database"}, "ground_state": {"method": "r²SCAN+rVV10", "program": "dft", "energy_above_hull_meV_per_atom": 63, "magnetic_order": "antiferromagnetic"}, "notes_on_the_results": {"notes": ["Where the asymmetry is near 1, Vzz's sign and axis say little."]}, "run_times": {"this_property": ["r²SCAN+rVV10 single point with electric field gradients (36 atoms, 96 k-points, spin-polarised): 2.5 min on 16 vCPUs (AMD EPYC)."]}}